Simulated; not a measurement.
{"formula": "LaTaO4", "space_group": "Cmc2_1", "property": "thermal expansion", "method": {"name": "harmonic phonons by finite displacements in r²SCAN", "program": "Our DFT code for the forces and phonopy 4.13 for the interpolation, with our own scripts for the force constants and sums", "known_error": "In our tests of r²SCAN, 11 of 136 crystals with a measured structure had an imaginary mode, and in 7 crystals whose lowest mode was at 20i to 73i cm⁻¹, VASP's lay within 9 cm⁻¹ of it."}, "notes": ["Wavevectors q are in the reciprocal axes of the conventional cell.", "The values leave out spin–orbit coupling.", "The remaining notes are on the crystal's structure and ground state.", "In a wide-gap oxide of Ti, V, Nb, Ta, Mo or W, the gap in r²SCAN is typically 0 to 15% below the measured edge of absorption, by our tests."], "caution": "Some of these results are doubtful; see the notes after them.", "values": {"mean_linear_expansion_at_300_K_1e-6_per_K": null}, "structure": {"cell": {"a": 3.952, "b": 14.707, "c": 5.649}, "sites": [["La", "4a", 0, 0.1712, 0], ["Ta", "4a", 0, 0.4148, 0.0473], ["O", "4a", 0, 0.0865, 0.5801], ["O", "4a", 0, 0.301, 0.2536], ["O", "4a", 0, 0.3367, 0.7804], ["O", "4a", 0, 0.4692, 0.3901]], "relaxed_in": "r²SCAN", "starting_structure": "a measured one from the Crystallography Open Database"}, "ground_state": {"method": "r²SCAN", "program": "our DFT code", "energy_above_hull_meV_per_atom": 0, "magnetic_order": "none"}, "notes_on_the_results": {"notes": ["No expansion was calculated, since the quasi-harmonic approximation needs every phonon to be real.", "There are imaginary modes at 1 of the 12 wavevectors that were calculated. The lowest calculated mode is 23i cm⁻¹ at q = (1/2, 1/2, 0). It has 63% of its kinetic energy on O and 36% on La. O moves furthest. So the crystal would probably distort at 0 K, unless zero-point motion prevents it. Heat can make such a structure stable, which harmonic phonons can't show."]}, "run_times": {"this_property": ["Our DFT code, r²SCAN single point, 115 runs: from 15 s (12 atoms, 48 k-points) to 64 s (36 atoms, 16 k-points) on 4 vCPUs (Intel Xeon), summing to 64 min.", "Our DFT code, r²SCAN single point, 63 runs (72 atoms): from 14 s to 50 s (both of those: 8 k-points) on 16 vCPUs, summing to 31 min.", "Our DFT code, r²SCAN DFPT permittivity and Born charges with their ground state (12 atoms, 48 k-points, further k-points of its own for the field's response): 29 s on 4 vCPUs (Intel Xeon 6975P-C).", "phonopy, phonon spectrum and thermal properties from given force constants (12 atoms): 4 s on 4 vCPUs (AMD EPYC).", "phonopy, phonon density of states from given force constants (12 atoms): 3 s on 4 vCPUs (AMD EPYC).", "Together these used 13 vCPU-hours."]}}